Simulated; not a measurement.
{"formula": "CaAl4O7", "space_group": "C2/c", "property": "relaxed structure and ground state", "method": {"name": "rVV10", "program": "VASP 6.6.1", "in_general": "The crystal is relaxed with density functional theory in VASP, a plane-wave PAW code, using rVV10, a nonlocal van der Waals functional, with spin. DFT starts from a learned potential's guess (PET-MAD or PET-OMat) where that lies near the starting structure, and from the starting structure too where the guess goes far. A few collinear magnetic orders are tried wherever a moment survives, and the relaxation keeps the starting symmetry unless such an order lowers it. All this is at 0 K, for perfectly ordered crystals, without zero-point energy, spin–orbit coupling or a Hubbard U. VASP gives the energies, forces and stresses, and our own optimiser moves the atoms and the cell, with the stress corrected for the finite cutoff."}, "structure": {"cell": {"a": 12.906, "b": 8.952, "c": 5.503, "beta": 105.66}, "sites": [["Ca", "4e", 0, 0.2007, 0.25], ["Al", "8f", 0.1214, 0.4391, 0.7472], ["Al", "8f", 0.1619, 0.0855, 0.8073], ["O", "4e", 0, 0.469, 0.25], ["O", "8f", 0.1154, 0.0574, 0.0784], ["O", "8f", 0.1178, 0.2536, 0.6486], ["O", "8f", 0.1934, 0.4432, 0.0812]], "relaxed_in": "rVV10", "starting_structure": "a measured one from the Crystallography Open Database", "before_relaxation": {"space_group": "C2/c", "cell": {"a": 12.886, "b": 8.883, "c": 5.442, "beta": 106.9}, "sites": [["Ca", "4e", 0, 0.1894, 0.25], ["Al", "8f", 0.1212, 0.4414, 0.7419], ["Al", "8f", 0.163, 0.0854, 0.8076], ["O", "4e", 0, 0.4714, 0.25], ["O", "8f", 0.1155, 0.0514, 0.0653], ["O", "8f", 0.1183, 0.2535, 0.6483], ["O", "8f", 0.1952, 0.443, 0.0829]]}}, "values": {"volume_Å3_per_atom": 12.75, "density_g_per_cm3": 2.82, "formation_energy_eV_per_atom": -3.245, "band_gap_eV": 3.73, "least_direct_gap_eV": 3.73, "magnetic_order": "none"}, "measured": ["Measured at 295 K: a = 12.886 Å, b = 8.883 Å, c = 5.442 Å and β = 106.90° (Personal communication to COD, 2012; COD 3500014). The relaxed volume is 2.7% larger. In the measured cell, the relaxed fractional coordinates put every atom within 0.10 Å of its measured place."], "notes_on_the_results": {"notes": ["Relaxed CaAl₄O₇: space group C2/c, 24 atoms in the primitive cell, 12.75 Å³ per atom, 2.82 g/cm³", "Neighbours: Ca has 5 O (2 at 2.35, 2 at 2.36 and 1 at 2.40 Å) [distorted CaO₅ trigonal bipyramid; 2 more O at 3.06 Å]. Al1 and Al2 have 4 O at 1.74 to 1.82 Å [AlO₄ tetrahedron, angles 101 to 120°]. O1, O2 and O3 have 2 Al at 1.74 to 1.78 Å (125 to 133° apart) and 1 Ca at 2.35 to 2.40 Å. O4 has 3 Al (1 at 1.81 and 2 at 1.82 Å). The shortest Al–Al distance is 2.96 Å and Ca–Al 3.27 Å.", "Formation energy: −3.245 eV per atom, from fcc Ca (space group Fm-3m), fcc Al (space group Fm-3m) and O₂ molecules.", "Magnetism: no moments survive from a start with parallel spins.", "Band gap (rVV10): 3.73 eV, direct, at Γ."]}, "run_times": {"this_calculation": ["VASP, rVV10 single point, 2 runs (24 atoms): 48 s (24 k-points, spin-polarised, light settings) and 78 s (75 k-points) on 32 vCPUs.", "The learned potential PET-OMat, finite-difference Hessian to precondition DFT's relaxation (24 atoms): 13 s on 4 vCPUs (AMD EPYC).", "VASP, rVV10 relaxation (24 atoms, 24 k-points, 5 steps): 3.8 min on 32 vCPUs (Intel Xeon).", "VASP, rVV10 single point with band energies (24 atoms, 32 k-points, bands at 83 k-points): 2.4 min on 32 vCPUs (AMD EPYC).", "Together these used 4.4 vCPU-hours."]}}